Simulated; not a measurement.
{"molecule": "WBr", "what": "The cross section and rate for the ionisation of tungsten monobromide by electrons, with its polarisability, in the gas", "formula": "BrW", "about": "Each species is calculated as one molecule in vacuum, in its lowest form found. Molecules are chosen to fill series, and some have never been made.", "series": ["The ions of MBr, in the gas", "The ions of WX, in the gas", "The ions of WOₙBr, in the gas", "The ions of WClₙBr, in the gas", "The ions of WBrₙ, in the gas"], "method": {"structure": "The lowest form found of the neutral, a sextet, from starts that the learned potential OrbMol-v2 proposed. It was relaxed in ωB97X-D3(BJ), in PySCF.", "cross_section": "The binary-encounter-Bethe (BEB) model of Kim and Rudd (Phys. Rev. A 50, 3954), a formula with no fitted constant, on the binding and kinetic energies of Hartree–Fock orbitals from PySCF 2.15.1. Those are in def2-TZVP. The level with the largest share (88%) of the orbital that ωB97X-D3(BJ)'s ion lacks is moved to ωB97M-V's vertical ionisation energy, as is any that lies above that, and the others keep Hartree–Fock's energies, which are often too deep. The rates depend strongly on those levels, so they're rougher than the peak. It's the total over all the ions that a collision gives, but leaves out excitation followed by autoionisation. Orbitals of like energies are listed together. Atoms beyond Ne have that basis uncontracted, and SBKJC core potentials, after Huo and Kim (Chem. Phys. Lett. 319, 576). Ionisation from those cores is left out.", "on_G₀W₀'s_levels": "The same sum, on ωB97X-D3(BJ)'s orbitals in that basis, with their binding energies from PySCF's G₀W₀ (density-fitted, by analytic continuation), and with no level moved. Each estimates a band of the photoelectron spectrum, without spin–orbit coupling, though beyond about 20 eV a real band often breaks up into satellites. Levels that DFT puts deeper than 40 eV only keep DFT's energies, and are marked so. A level's make-up is Löwdin's, in the free atoms' orbitals. Each spin has levels of its own, which only roughly stand for the ion's multiplets.", "dipole_and_polarisability": "ωB97M-V without its VV10 term, in PySCF, with all electrons in x2c-TZVPPall and diffuse functions. The polarisability is the electronic part alone, from the dipole in small static fields."}, "checks_against_measurements": ["On 1 measured peak cross section of a transition metal's compound, BEB on Hartree–Fock's levels is off by 0.30 Å² (2.0%), but that is too few to judge. BEB on G₀W₀'s levels is off by 9.7%.", "The rates, and the cross sections away from the peak, aren't checked.", "On 23 measured first photoelectron bands of transition metals' compounds (mostly closed shells), G₀W₀ is off by a mean of 0.25 eV (2.6%) and at most 0.7 eV, which passes the limit of 5% that was set beforehand. Their deeper levels aren't checked.", "On 16 measured polarisabilities (of hydrides, halides, three metallocenes and OsO4), ωB97M-V is off by a mean of 0.31 Å³ (3.6%), which passes the limit of 6% that was set beforehand, as do its trends. It had no case like this one, so this counts as unchecked."], "vertical_ionisation_energy_eV": {"ωB97M-V": 7.96, "PBE0-D3(BJ)": 8.0, "r²SCAN-D4": 7.99, "B2GP-PLYP-D3(BJ)": 7.87, "CCSD(T)": 7.92}, "Hartree–Fock_orbitals_[binding_eV,kinetic_eV,electrons]": [[9.0, 19.4, 1], [9.2, 33.6, 2, "moved to the ionisation energy"], [10.2, 43.2, 2], [10.9, 17.2, 2], [12.0, 27.2, 2], [12.1, 20.3, 1], [12.4, 20.7, 1], [26.9, 13.9, 2], [48.9, 51.2, 2], [50.0, 50.2, 1], [55.8, 48.7, 3], [90.4, 37.0, 1], [94.8, 35.8, 1]], "BEB_cross_section_Å²": {"8 eV": 0.00772, "10 eV": 0.577, "12 eV": 1.59, "15 eV": 3.67, "20 eV": 6.29, "30 eV": 9.03, "50 eV": 10.6, "70 eV": 10.5, "100 eV": 9.77, "200 eV": 7.35, "500 eV": 4.16, "1000 eV": 2.48}, "its_peak": {"eV": 58, "Å²": 10.6}, "BEB_rate_coefficient_for_Maxwellian_electrons_m³_per_s": {"kT = 2 eV": {"value": 8.3e-16, "with_the_methods'_highest_and_lowest_ionisation_energies": [8.2e-16, 8.6e-16]}, "kT = 3 eV": {"value": 5e-15, "with_the_methods'_highest_and_lowest_ionisation_energies": [5e-15, 5.2e-15]}, "kT = 5 eV": {"value": 2.5e-14, "with_the_methods'_highest_and_lowest_ionisation_energies": [2.5e-14, 2.5e-14]}, "kT = 10 eV": {"value": 1e-13, "with_the_methods'_highest_and_lowest_ionisation_energies": [1e-13, 1e-13]}}, "on_G₀W₀'s_levels": {"G₀W₀_levels_[binding_eV,kinetic_eV,electrons,make-up]": [[8.1, 38.5, 2, "69% W 5d, 28% Br 4p"], [8.6, 42.6, 2, "100% W 5d"], [8.9, 20.8, 1, "68% W 6s, 29% W 5d"], [10.4, 17.6, 2, "93% Br 4p"], [11.0, 21.8, 2, "71% Br 4p, 29% W 5d"], [11.6, 20.8, 1, "83% Br 4p"], [12.0, 21.4, 1, "77% Br 4p"], [23.1, 14.2, 2, "92% Br 4s"], [46.2, 50.5, 3, "100% W 5p", "DFT's"], [49.2, 49.4, 3, "100% W 5p", "DFT's"], [82.3, 37.3, 1, "100% W 5s", "DFT's"], [84.5, 36.9, 1, "100% W 5s", "DFT's"]], "BEB_cross_section_Å²": {"10 eV": 0.741, "12 eV": 2.06, "15 eV": 4.38, "20 eV": 7.16, "30 eV": 10.1, "50 eV": 11.6, "70 eV": 11.5, "100 eV": 10.7, "200 eV": 7.99, "500 eV": 4.5, "1000 eV": 2.68}, "its_peak": {"eV": 56, "Å²": 11.7}, "BEB_rate_coefficient_for_Maxwellian_electrons_m³_per_s": {"kT = 2 eV": 1e-15, "kT = 3 eV": 6e-15, "kT = 5 eV": 2.9e-14, "kT = 10 eV": 1.1e-13}, "agreement": "Its first level, at 8.06 eV, is within 1% of ωB97M-V's vertical ionisation energy without its spin–orbit shift. Its peak is 10% above that on Hartree–Fock's levels, and its rate at kT = 3 eV is 20% above theirs."}, "in_ωB97M-V": {"dipole_moment_D": 3.34, "mean_polarisability_Å³": 11.7}, "atoms_in_ωB97X-D3(BJ)_Å": "W 0.000 0.000 0.000; Br -2.388 -0.077 -0.371", "notes_on_the_results": {"doubts": ["The spin–orbit shift, which is only rough for a transition metal's ions, is 0.14 eV for the vertical ionisation energy."]}, "run_times": ["ωB97X-D3(BJ) relaxations of a neutral species, with its vibrations, and its single points in four functionals and with spin–orbit coupling, and its ions at that structure, its Hartree–Fock orbitals and its dipole in small fields, in PySCF (2 atoms): 433 s on 4 vCPUs (AMD EPYC).", "ωB97X-D3(BJ) single points of a neutral and its cation, with the neutral's Hartree–Fock orbitals and G0W0 levels, in PySCF (2 atoms): 16 s on 4 vCPUs (AMD EPYC)."]}